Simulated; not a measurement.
{"material": "Two layers of MgCl₂, parallel", "series": ["One layer on MgCl₂, parallel, on a common lattice: the upper layer changes", "MgCl₂ on one layer, parallel, on a common lattice: the lower layer changes", "Bilayers of one compound, octahedral (T), with a centre of inversion: the compound changes"], "method": "Plane-wave PAW DFT in VASP, with static nuclei and a dipole correction, for a free-standing stack. It's relaxed in r²SCAN+rVV10 at 380 eV and 12×12 k-points, and again in each of rev-vdW-DF2, optB86b-vdW and LDA, on that method's own lattice. The lattice is the lone layer's. HSE06-D3(BJ) gives single points on the r²SCAN+rVV10 structures, at 350 eV and 9×9 k-points. Levels are generalised Kohn–Sham ones, on the mesh and the lines of symmetry, or for HSE06 on its mesh and at the main method's edges and valleys. Spin–orbit coupling is left out unless it's named, and starts with spin were tried in r²SCAN+rVV10. Each layer's type of structure is assumed, and it may never have been made in that form. The whole upper layer is shifted along the cell's long diagonal, and at each shift only its mean place in the plane is held. Each stacking keeps its symmetry, which in the hollows is threefold. Barriers and stresses are read from a Fourier series through those energies and slopes. Real bilayers switch by moving their walls, so the barrier gives no coercive field. The FFT grids are set by hand, so that compared runs share them, and VASP warns wherever one is under its accurate size.", "definitions": "In the eclipsed stacking the facing anions lie over each other, and the hollow ones are a third and two thirds of the cell's long diagonal from it. A stacking's letters are its planes' sites from the bottom, with capitals for the anions and a space between layers. Two layers are parallel if the sites run the same way from the first plane of each to its second. The binding energy is against the layers alone on the same lattice, per area of one interface, and a spacing is between the facing planes of atoms.", "known_errors": ["Against measurements, r²SCAN+rVV10's mean absolute error, as a share of their mean, is 16% for the steps of BN's and four dichalcogenides' parallel stacks of 2 to 6 layers (chiefly Wang et al., arXiv:2108.07659, and Cao et al., arXiv:2407.20303; 14 values, mostly too low; 18% in changes between like cases, with 13 of 16 the right way; mark met); 2.8% for a BN bilayer's steps up to 1.7 GPa (arXiv:2609.30491; 5 values, mostly too high; 13% in changes between like cases, with 10 of 10 the right way; mark met); 6% for the splittings at K between the layers of WSe₂ (2 values; 36% in changes between like cases, with 1 of 1 the right way; mark met); 7% for bilayers' shear modes (10 values, mostly too low; 29% in changes between like cases, with 4 of 4 the right way; mark met); 6% for their breathing modes (7 values, mostly too low; 48% in changes between like cases, with 5 of 5 the right way; mark met); 51% for a shear wall's width in WS₂ (Weston et al., arXiv:1911.12664, who don't define it; 1 value, too high; mark missed); 0.3% for hexagonal layers' lattice constants, against their bulk crystals' (11 values, mostly too high; 2.2% in changes between like cases, with 53 of 53 the right way; mark met); 1.6% for the distances between layers' middles, against their bulk crystals' (13 values, mostly too high; 3.4% in changes between like cases, with 67 of 67 the right way; mark met). The marks are our own, and were set beforehand.", "Barriers and binding energies weren't checked against measurements. In an early sample of these bilayers, the bridge's energy differs from the RPA's by 6% (40 cases, and 30% at worst) in r²SCAN+rVV10, and by 77% (40 cases, mostly above, and 124% at worst) in HSE06-D3(BJ). Neither the RPA nor HSE06-D3(BJ) has its own spacings, on which that energy depends steeply.", "The LDA has no long-range dispersion. Its binding energies in an early sample of bilayers differ from r²SCAN+rVV10's by 34% (144 cases, mostly below, and 50% at worst).", "In an early sample, Quantum ESPRESSO differs from VASP by 7% (47 cases, mostly below, and at worst −9.9 against +1.9 mV) in the step, and 11% (56 cases, mostly below, and 18% at worst) in the bridge's energy. Each such percentage is the sum of the differences' sizes over the sum of the values'. A later case can differ by more than the sample's worst.", "A Janus layer's own step differs between the codes through Quantum ESPRESSO's potentials, which were made for PBE. In one MoSSe layer its step is 11% under VASP's with PseudoDojo's and 5% over with SG15's, while harder potentials move VASP's by under 2%.", "Band edges and gaps weren't checked against measurements. These methods' gaps, HSE06's included, are usually under a free layer's quasiparticle gap."], "layers_from_the_bottom": [{"layer": "MgCl₂", "structure": "octahedral (T)", "r²SCAN+rVV10": {"own_lattice_constant_A": 3.613, "strain_percent": 0.0, "size_of_its_own_step_V": 0.0}}], "symmetry": "The pair has a centre of inversion at every shift, so no stacking has a dipole, and it isn't a sliding ferroelectric.", "lattice_constant_A": {"r²SCAN+rVV10": 3.613, "rev-vdW-DF2": 3.633, "optB86b-vdW": 3.626, "LDA": 3.56}, "binding_energy_in_the_lower_hollow_meV_per_A2": {"r²SCAN+rVV10": 10.95, "LDA": 6.59}, "stackings": {"first hollow": {"sites": "AbC AbC", "spacing_A": {"r²SCAN+rVV10": 3.123, "rev-vdW-DF2": 3.087, "optB86b-vdW": 3.08, "LDA": 2.964}, "upward_force_left_on_the_upper_layer_eV_per_A_per_cell": {"HSE06-D3(BJ)": -0.029}, "shear_mode_of_rigid_layers_per_cm": {"r²SCAN+rVV10": 19.8, "rev-vdW-DF2": 20.0, "optB86b-vdW": 20.5, "LDA": 20.6}, "breathing_mode_of_rigid_layers_per_cm": {"r²SCAN+rVV10": 41.7, "rev-vdW-DF2": 42.7, "optB86b-vdW": 43.9, "LDA": 43.4}, "note_on_the_edges": "In r²SCAN+rVV10 and HSE06 the conduction edge is a shallow state at Γ, which may reach far into the vacuum and so depend on its width.", "gap_eV": {"r²SCAN+rVV10": 6.798, "rev-vdW-DF2": 5.749, "rev-vdW-DF2 with spin–orbit coupling": 5.736, "optB86b-vdW": 5.839, "LDA": 5.829, "HSE06": 7.341}, "valence_and_conduction_edges_against_the_vacuum_above_eV": {"r²SCAN+rVV10": [-8.565, -1.766], "rev-vdW-DF2": [-8.311, -2.562], "rev-vdW-DF2 with spin–orbit coupling": [-8.297, -2.562], "optB86b-vdW": [-8.285, -2.446], "LDA": [-8.271, -2.442], "HSE06": [-9.137, -1.796]}, "their_places": {"r²SCAN+rVV10": ["0.21 of the way from Γ to K, with 50% and 50% on the layers from the bottom", "Γ, with 50% and 50% on the layers from the bottom"], "rev-vdW-DF2 with spin–orbit coupling": ["0.21 of the way from Γ to K, with 50% and 50% on the layers from the bottom", "Γ, with 50% and 50% on the layers from the bottom"], "HSE06": ["0.21 of the way from Γ to K, with 50% and 50% on the layers from the bottom", "Γ, with 50% and 50% on the layers from the bottom"]}}, "second hollow": {"sites": "AbC BcA", "energy_over_the_first_hollow_meV_per_cell": {"r²SCAN+rVV10": -0.26, "rev-vdW-DF2": 0.99, "optB86b-vdW": 1.01, "LDA": 0.07, "HSE06-D3(BJ)": 0.87}, "spacing_A": {"r²SCAN+rVV10": 3.131, "rev-vdW-DF2": 3.105, "optB86b-vdW": 3.099, "LDA": 2.981}, "upward_force_left_on_the_upper_layer_eV_per_A_per_cell": {"HSE06-D3(BJ)": -0.026}, "shear_mode_of_rigid_layers_per_cm": {"r²SCAN+rVV10": 19.8, "rev-vdW-DF2": 19.1, "optB86b-vdW": 19.7, "LDA": 20.1}, "breathing_mode_of_rigid_layers_per_cm": {"r²SCAN+rVV10": 42.4, "rev-vdW-DF2": 43.0, "optB86b-vdW": 44.0, "LDA": 43.8}, "note_on_the_edges": "In r²SCAN+rVV10 and HSE06 the conduction edge is a shallow state at Γ, which may reach far into the vacuum and so depend on its width.", "gap_eV": {"r²SCAN+rVV10": 6.815, "rev-vdW-DF2": 5.765, "rev-vdW-DF2 with spin–orbit coupling": 5.751, "optB86b-vdW": 5.854, "LDA": 5.849, "HSE06": 7.354}, "valence_and_conduction_edges_against_the_vacuum_above_eV": {"r²SCAN+rVV10": [-8.571, -1.756], "rev-vdW-DF2": [-8.321, -2.556], "rev-vdW-DF2 with spin–orbit coupling": [-8.307, -2.556], "optB86b-vdW": [-8.295, -2.441], "LDA": [-8.282, -2.434], "HSE06": [-9.144, -1.79]}, "their_places": {"r²SCAN+rVV10": ["0.21 of the way from Γ to K, with 50% and 50% on the layers from the bottom", "Γ, with 50% and 50% on the layers from the bottom"], "rev-vdW-DF2 with spin–orbit coupling": ["0.20 of the way from Γ to M, with 50% and 50% on the layers from the bottom", "Γ, with 50% and 50% on the layers from the bottom"], "HSE06": ["0.21 of the way from Γ to K, with 50% and 50% on the layers from the bottom", "Γ, with 50% and 50% on the layers from the bottom"]}}, "bridge": {"sites": "midway between the hollows", "energy_over_the_first_hollow_meV_per_cell": {"r²SCAN+rVV10": 9.54, "LDA": 8.82, "HSE06-D3(BJ)": 10.8}, "spacing_A": {"r²SCAN+rVV10": 3.215, "LDA": 3.082}, "upward_force_left_on_the_upper_layer_eV_per_A_per_cell": {"HSE06-D3(BJ)": -0.025}}, "eclipsed": {"sites": "AbC CaB", "energy_over_the_first_hollow_meV_per_cell": {"r²SCAN+rVV10": 45.22, "rev-vdW-DF2": 44.99, "optB86b-vdW": 49.52, "LDA": 35.42, "HSE06-D3(BJ)": 52.95}, "spacing_A": {"r²SCAN+rVV10": 3.671, "rev-vdW-DF2": 3.618, "optB86b-vdW": 3.6, "LDA": 3.549}, "upward_force_left_on_the_upper_layer_eV_per_A_per_cell": {"HSE06-D3(BJ)": -0.03}}}, "sliding_between_the_hollows": {"methods_agree_on_the_lower_hollow": "too small to tell in some", "barrier_from_the_lower_hollow_meV_per_cell": {"r²SCAN+rVV10": 9.81, "LDA": 8.82}, "barrier_from_the_lower_hollow_meV_per_A2": {"r²SCAN+rVV10": 0.868, "LDA": 0.803}, "barrier_from_the_higher_hollow_meV_per_cell": {"r²SCAN+rVV10": 9.54, "LDA": 8.74}, "largest_shear_stress_out_of_the_lower_hollow_MPa": {"r²SCAN+rVV10": 208.0, "rev-vdW-DF2": 204.0, "optB86b-vdW": 216.0, "LDA": 204.0}}, "r²SCAN+rVV10_along_the_long_diagonal": {"shift_from_the_eclipsed_stacking_A": [0.0, 1.043, 2.086, 2.607, 3.129, 3.65, 4.172, 5.214], "energy_meV_per_cell": [45.22, 28.86, 0.0, 5.5, 9.54, 5.28, -0.26, 28.72], "spacing_A": [3.671, 3.454, 3.123, 3.174, 3.215, 3.178, 3.131, 3.456]}, "r²SCAN+rVV10_structure_in_the_second_hollow": {"cell_A": [[3.1286, -1.8063, 0.0], [3.1286, 1.8063, 0.0], [0.0, 0.0, 23.0]], "fractional_positions": {"Cl": "0.0000 0.0000 0.3129; 0.6667 0.6667 0.4319; 0.3333 0.3333 0.5681; 0.0000 0.0000 0.6871", "Mg": "0.3333 0.3333 0.3724; 0.6667 0.6667 0.6276"}}, "run_times": ["r²SCAN+rVV10 relaxation in VASP, 6 runs (3 to 6 atoms): 42 to 278 s each on 8 vCPUs (AMD EPYC).", "r²SCAN+rVV10 relaxation in VASP, 6 runs (6 atoms): 147 to 279 s each on 16 vCPUs (AMD EPYC, Intel Xeon).", "r²SCAN+rVV10 single point and bands in VASP, 2 runs (6 atoms): 61 to 124 s each on 16 vCPUs (AMD EPYC).", "r²SCAN+rVV10 single points in VASP, 2 runs (6 atoms): 272 to 523 s each on 8 vCPUs (AMD EPYC).", "rev-vdW-DF2 relaxation in VASP, 10 runs (3 to 6 atoms): 30 to 238 s each on 8 vCPUs (AMD EPYC, Intel Xeon).", "rev-vdW-DF2 single point and bands in VASP, 2 runs (6 atoms): 79 to 82 s each on 8 vCPUs (AMD EPYC).", "rev-vdW-DF2 single point and bands with spin–orbit coupling in VASP, 2 runs (6 atoms): 144 to 153 s each on 16 vCPUs (AMD EPYC).", "rev-vdW-DF2 single points in VASP, 2 runs (6 atoms): 99 to 134 s each on 8 vCPUs (Intel Xeon).", "optB86b-vdW relaxation in VASP, 10 runs (3 to 6 atoms): 23 to 352 s each on 8 vCPUs (AMD EPYC, Intel Xeon).", "optB86b-vdW single point and bands in VASP, 2 runs (6 atoms): 66 to 78 s each on 8 vCPUs (AMD EPYC).", "optB86b-vdW single points in VASP, 2 runs (6 atoms): 125 to 201 s each on 8 vCPUs (AMD EPYC, Intel Xeon).", "LDA relaxation in VASP, 10 runs (3 to 6 atoms): 17 to 157 s each on 8 vCPUs (AMD EPYC, Intel Xeon).", "LDA single point and bands in VASP, 2 runs (6 atoms): 62 to 63 s each on 8 vCPUs (AMD EPYC).", "LDA single points in VASP, 2 runs (6 atoms): 75 to 114 s each on 8 vCPUs (AMD EPYC, Intel Xeon).", "HSE06-D3(BJ) single point in VASP, 4 runs (6 atoms): 403 to 643 s each on 32 vCPUs (AMD EPYC, Intel Xeon).", "r²SCAN+rVV10 single points with spin in VASP, 2 runs (6 atoms): 244 to 267 s each on 8 vCPUs (AMD EPYC, Intel Xeon).", "r²SCAN+rVV10 single points of the layers, together and alone, in VASP, 2 runs (6 atoms): 141 to 163 s each on 8 vCPUs (AMD EPYC, Intel Xeon)."]}